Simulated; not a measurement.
{"formula": "C12H12CoN8O2", "space_group": "P2_1/c", "property": "orbital make-up of the electronic states", "method": {"name": "r²SCAN+rVV10, with Löwdin's projections of the states", "program": "our DFT code", "known_error": "In our tests on 61 crystals, our DFT code and VASP agreed within 0.05 eV on a centre and 1 point on a share nine times in ten, but another choice of orbitals often changes a share by 10 to 60% of itself, and typically moves a centre by 0.1 eV, or by 0.3 for an early metal's d and 0.7 for a metal's p."}, "notes": ["Our DFT code projects the states on free atoms' orbitals, made orthogonal by Löwdin's method, and our own script averages over energy, so counts and shares are approximate.", "A shell's centre is the mean energy of the middle 80% of its filled states, over all its element's atoms, and its marks are the means around their 10% and 90% points. Its count includes its share of the bonds, so a formally empty shell has one too.", "What a shell has below the lowest energy that is counted, as in the 2s bands of N, O and F, is left out, so its count can be short.", "Energies are from the valence-band top, and states are counted down to −12 eV. A shell may have gaps between its marks, so its centre is a mean and needn't be a level. Weight in a distant band can pull a mark far out, and the centre too.", "The shares of the highest filled and the lowest empty state are means over any states that are degenerate with them. Those within 0.3 eV can differ, since a flatter band nearby can outweigh that state.", "The rest of the states lies in shells that aren't named, such as most elements' outer s, or in no orbital, as between the atoms. Most metals' empty p shells aren't projected on, so their neighbours' counts and shares take in part of that weight.", "The remaining notes are on the crystal's structure and ground state.", "r²SCAN makes azides too stable beside N₂. So an azide can seem stable though the real one would release energy by giving off N₂.", "Without a U, the gap in r²SCAN+rVV10 of a compound with moments on an open d shell can be several times too narrow.", "r²SCAN+rVV10 can choose the wrong magnetic order, or give one to a crystal that really has none."], "caution": "The crystal's structure or ground state is in some doubt; see the notes after the results.", "values": {"filled_shells": {"Co 3d": {"electrons_per_atom": 7.3, "centre_eV": -1.9, "lower_mark_eV": -5.0, "upper_mark_eV": -0.1}, "C 2p": {"electrons_per_atom": 2.6, "centre_eV": -5.8, "lower_mark_eV": -9.6, "upper_mark_eV": -2.4}, "O 2p": {"electrons_per_atom": 4.6, "centre_eV": -4.86, "lower_mark_eV": -9.3, "upper_mark_eV": -1.9}, "N 2p": {"electrons_per_atom": 3.3, "centre_eV": -5.34, "lower_mark_eV": -8.5, "upper_mark_eV": -1.3}, "H 1s": {"electrons_per_atom": 0.6, "centre_eV": -6.7, "lower_mark_eV": -10.0, "upper_mark_eV": -3.6}}, "shares_within_0.3_eV_of_the_valence_band_top_percent": {"Co 3d": 77, "N 2p": 18, "C 2p": 2, "the rest": 3}, "shares_within_0.3_eV_of_the_conduction_band_bottom_percent": {"Co 3d": 79, "N 2p": 14, "C 2p": 5, "the rest": 2}, "shares_of_the_highest_filled_state_percent": {"Co 3d": 68, "N 2p": 28, "C 2p": 1, "the rest": 3}, "shares_of_the_lowest_empty_state_percent": {"Co 3d": 79, "N 2p": 14, "C 2p": 5, "the rest": 2}}, "structure": {"cell": {"a": 10.765, "b": 6.532, "c": 9.721, "beta": 109.25}, "sites": [["Co", "2a", 0, 0, 0], ["C", "4e", 0.1989, 0.1504, 0.6211], ["C", "4e", 0.2581, 0.0548, 0.2538], ["C", "4e", 0.3076, 0.0472, 0.7128], ["C", "4e", 0.3658, 0.1483, 0.3527], ["C", "4e", 0.3944, 0.1488, 0.8316], ["C", "4e", 0.4845, 0.5485, 0.5655], ["O", "4e", 0.3871, 0.7016, 0.5166], ["N", "4e", 0.0167, 0.7351, 0.6554], ["N", "4e", 0.0627, 0.7227, 0.2781], ["N", "4e", 0.1103, 0.6759, 0.402], ["N", "4e", 0.1742, 0.1516, 0.1389], ["H", "4e", 0.1299, 0.0733, 0.5285], ["H", "4e", 0.24, 0.6054, 0.7664], ["H", "4e", 0.3256, 0.6089, 0.1867], ["H", "4e", 0.2987, 0.6438, 0.4772], ["H", "4e", 0.4263, 0.0593, 0.4433], ["H", "4e", 0.4531, 0.0758, 0.1226]], "relaxed_in": "r²SCAN+rVV10", "starting_structure": "a measured one from the Crystallography Open Database"}, "ground_state": {"method": "r²SCAN+rVV10", "program": "our DFT code", "energy_above_hull_meV_per_atom": 294, "magnetic_order": "antiferromagnetic"}, "notes_on_the_results": {"notes": ["The remaining notes are on the crystal's structure and ground state.", "Its volume ends 6% smaller than in the measured structure from which it began."]}, "run_times": {"this_property": ["Our DFT code, r²SCAN+rVV10 single point with density of states (70 atoms, 36 k-points, 324-point k-mesh for the density of states, spin-polarised): 6.8 min on 16 vCPUs (AMD EPYC)."]}}